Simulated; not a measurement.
{"formula": "Lu3Al5O12", "space_group": "Ia-3d", "property": "self-trapping of a carrier as a small polaron", "of": {"carrier": "hole"}, "method": {"name": "r²SCAN supercell at one k-point, searched from several distortions in PBEsol, with the carrier's self-interaction avoided by taking its energy from an orbital of the distorted, neutral cell and its forces from a run with a twentieth of it, and corrected for the cell's size", "program": "VASP 6.6.1, with our DFT code for the permittivities, and pydefect 0.10.1 for the correction", "known_error": "In 34 cases in oxides and halides, of which only three were free holes, it agreed with measurement on whether a carrier traps itself."}, "notes": ["The remaining notes are on the crystal's structure and ground state.", "The gap in r²SCAN is typically 20 to 30% too narrow, by our tests."], "structure": {"cell": {"a": 11.898}, "sites": [["Lu", "24c", 0.125, 0, 0.25], ["Al", "16a", 0, 0, 0], ["Al", "24d", 0.375, 0, 0.25], ["O", "96h", 0.0298, 0.0522, 0.6495]], "relaxed_in": "r²SCAN", "starting_structure": "a calculated one from the Materials Project"}, "values": {"trapping_energy_eV": null}, "ground_state": {"method": "r²SCAN", "program": "our DFT code", "energy_above_hull_meV_per_atom": 0, "magnetic_order": "none"}, "notes_on_the_results": {"notes": ["The supercell has 80 atoms, and its images lie 10.3 Å apart. In that cell, at one mean-value k-point, away from Γ, VASP relaxed four starting distortions with PBEsol, and then with r²SCAN the two lowest that stayed localised. In r²SCAN, at that k-point, the undistorted cell's highest filled orbital is 72% on O and 27% on Lu, counting only what lies within spheres about the atoms. The hole's level is the energy of the highest filled orbital of the distorted, neutral cell.", "Self-trapping energy: not settled, since r²SCAN puts Lu's 4f levels so high that they make much of the valence-band top, from which the hole's energy is counted.", "In the lowest state whose relaxation finished in r²SCAN, the hole traps itself and gains 0.50 eV over a free one at the valence-band top, and its level lies 1.78 eV above that edge. These numbers, and the structure below, are only for information and may be wrong.", "The carrier is shared by two O, which close from 2.88 to 2.51 Å and hold 40% and 37% of its orbital.", "These energies already include pydefect's correction for the cell's small size, mostly for the ions' polarisation beyond it. It lowers the hole's energy by 0.43 eV and deepens its level by 0.85 eV, but those parts depend on the supercell. The correction uses a high-frequency permittivity of 3.4, and a static permittivity of 11.7."]}, "run_times": {"this_property": ["Our DFT code, r²SCAN single point (80 atoms, 3×3×3 k-mesh): 28 s on 4 vCPUs (Intel Xeon 6975P-C).", "Our DFT code, r²SCAN DFPT Γ-point phonons, permittivity and Born charges with their ground state (80 atoms, 3×3×3 k-mesh, further k-points of its own for the field's response): 3.8 min on 16 vCPUs (AMD EPYC).", "pydefect, finite-size charge corrections, 6 runs: 3 to 5 s each on 4 vCPUs (AMD EPYC), summing to 21 s."]}}